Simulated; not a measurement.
{"series": "The ions of ZrCl2(NH2)ₙ, in the gas", "what_changes": "the number of NH2 ligands, n", "about": "These values are gathered from the members' own records, and the series may have further members that aren't given here. A pair of members is compared in the methods that have both. The methods disagree on it if two put it in opposite orders, each by more than any stated margin, and it's otherwise too close to tell if one is within that margin. Signs are counted likewise. A percentage is null where the mean size is within the margin. Agreement between methods doesn't show that they're right.", "quantities": [{"quantity": "the vertical ionisation energy, in eV", "methods_and_checks": ["Single points in PySCF, in a triple-zeta basis with diffuse functions (quadruple zeta for CCSD(T)), on ωB97X-D3(BJ) structures, with a shared spin–orbit shift and, unless the value is vertical, zero-point energy. A member may never have been made. The check that follows covers only the members that are marked as within it. On 24 measured vertical ionisation energies of transition metals' compounds (d⁰ and d¹⁰ halides and oxides, metallocenes and two carbonyls), ωB97M-V is off by a mean of 0.22 eV (2.3%), which passes the limit of 5% that was set beforehand, as do its trends."], "members": [{"member": "ZrCl2", "note": "It's within the check. The lowest state of ZrCl2⁺ at the neutral's structure differs from the neutral's by more than one electron's orbital, so a spectrum's first strong band may be another's.", "ωB97M-V": 7.42, "PBE0-D3(BJ)": 7.54, "r²SCAN-D4": 7.58, "B2GP-PLYP-D3(BJ)": 7.51, "CCSD(T)": 7.57}, {"member": "ZrCl2(NH2)", "ωB97M-V": 7.29, "PBE0-D3(BJ)": 7.28, "r²SCAN-D4": 7.24, "B2GP-PLYP-D3(BJ)": 7.25, "CCSD(T)": 7.29}, {"member": "ZrCl2(NH2)2", "ωB97M-V": 9.93, "PBE0-D3(BJ)": 9.68, "r²SCAN-D4": 9.45, "B2GP-PLYP-D3(BJ)": 9.86, "CCSD(T)": 9.95}], "agreement": {"margin": 0.05, "all methods": {"on_each_member's_sign": {"agree": 3, "disagree": 0}, "on_each_pair's_order": {"agree": 3, "disagree": 0}}, "PBE0-D3(BJ) against ωB97M-V": {"on_each_member's_sign": {"agree": 3, "disagree": 0}, "on_each_pair's_order": {"agree": 3, "disagree": 0}, "mean_difference": -0.0467, "mean_absolute_difference_as_percent_of_the_mean_size": 1.5, "mean_absolute_difference_in_changes_between_members_as_percent_of_their_mean_size": 14.0}, "r²SCAN-D4 against ωB97M-V": {"on_each_member's_sign": {"agree": 3, "disagree": 0}, "on_each_pair's_order": {"agree": 3, "disagree": 0}, "mean_difference": -0.123, "mean_absolute_difference_as_percent_of_the_mean_size": 2.8, "mean_absolute_difference_in_changes_between_members_as_percent_of_their_mean_size": 24.2}, "B2GP-PLYP-D3(BJ) against ωB97M-V": {"on_each_member's_sign": {"agree": 3, "disagree": 0}, "on_each_pair's_order": {"agree": 3, "disagree": 0}, "mean_difference": -0.00667, "mean_absolute_difference_as_percent_of_the_mean_size": 0.8, "mean_absolute_difference_in_changes_between_members_as_percent_of_their_mean_size": 6.1}, "CCSD(T) against ωB97M-V": {"on_each_member's_sign": {"agree": 3, "disagree": 0}, "on_each_pair's_order": {"agree": 3, "disagree": 0}, "mean_difference": 0.0567, "mean_absolute_difference_as_percent_of_the_mean_size": 0.7, "mean_absolute_difference_in_changes_between_members_as_percent_of_their_mean_size": 5.7}}}, {"quantity": "the adiabatic ionisation energy, in eV", "methods_and_checks": ["Single points in PySCF, in a triple-zeta basis with diffuse functions (quadruple zeta for CCSD(T)), on ωB97X-D3(BJ) structures, with a shared spin–orbit shift and, unless the value is vertical, zero-point energy. A member may never have been made. Each ion has the lowest form that any start reached. Other isomers weren't searched for, and may lie lower. The check that follows covers only the members that are marked as within it. On 23 measured adiabatic ionisation energies of transition metals' compounds (small oxides, carbonyls, Cp compounds and three monofluorides), ωB97M-V is off by a mean of 0.22 eV (2.9%), which passes the limit of 5% that was set beforehand, as do its trends."], "members": [{"member": "ZrCl2", "ωB97M-V": 7.2, "PBE0-D3(BJ)": 7.22, "r²SCAN-D4": 7.2, "B2GP-PLYP-D3(BJ)": 7.23, "CCSD(T)": 7.26}, {"member": "ZrCl2(NH2)", "ωB97M-V": 7.15, "PBE0-D3(BJ)": 7.11, "r²SCAN-D4": 7.09, "B2GP-PLYP-D3(BJ)": 7.11, "CCSD(T)": 7.17}, {"member": "ZrCl2(NH2)2", "ωB97M-V": 9.18, "PBE0-D3(BJ)": 8.91, "r²SCAN-D4": 8.78, "B2GP-PLYP-D3(BJ)": 9.12, "CCSD(T)": 9.19}], "agreement": {"margin": 0.05, "all methods": {"on_each_member's_sign": {"agree": 3, "disagree": 0}, "on_each_pair's_order": {"agree": 2, "disagree": 0, "too_close_to_tell": 1}}, "PBE0-D3(BJ) against ωB97M-V": {"on_each_member's_sign": {"agree": 3, "disagree": 0}, "on_each_pair's_order": {"agree": 2, "disagree": 0, "too_close_to_tell": 1}, "mean_difference": -0.0967, "mean_absolute_difference_as_percent_of_the_mean_size": 1.4, "mean_absolute_difference_in_changes_between_members_as_percent_of_their_mean_size": 14.3}, "r²SCAN-D4 against ωB97M-V": {"on_each_member's_sign": {"agree": 3, "disagree": 0}, "on_each_pair's_order": {"agree": 2, "disagree": 0, "too_close_to_tell": 1}, "mean_difference": -0.153, "mean_absolute_difference_as_percent_of_the_mean_size": 2.0, "mean_absolute_difference_in_changes_between_members_as_percent_of_their_mean_size": 19.7}, "B2GP-PLYP-D3(BJ) against ωB97M-V": {"on_each_member's_sign": {"agree": 3, "disagree": 0}, "on_each_pair's_order": {"agree": 2, "disagree": 0, "too_close_to_tell": 1}, "mean_difference": -0.0233, "mean_absolute_difference_as_percent_of_the_mean_size": 0.6, "mean_absolute_difference_in_changes_between_members_as_percent_of_their_mean_size": 4.4}, "CCSD(T) against ωB97M-V": {"on_each_member's_sign": {"agree": 3, "disagree": 0}, "on_each_pair's_order": {"agree": 2, "disagree": 0, "too_close_to_tell": 1}, "mean_difference": 0.03, "mean_absolute_difference_as_percent_of_the_mean_size": 0.4, "mean_absolute_difference_in_changes_between_members_as_percent_of_their_mean_size": 2.5}}}, {"quantity": "the adiabatic electron affinity, in eV", "methods_and_checks": ["Single points in PySCF, in a triple-zeta basis with diffuse functions (quadruple zeta for CCSD(T)), on ωB97X-D3(BJ) structures, with a shared spin–orbit shift and, unless the value is vertical, zero-point energy. A member may never have been made. Each ion has the lowest form that any start reached. Other isomers weren't searched for, and may lie lower. The check that follows covers only the members that are marked as within it. On 36 measured adiabatic electron affinities of transition metals' compounds (mostly oxides and carbonyls, with only two halides), ωB97M-V is off by a mean of 0.20 eV (9.8%), which passes the limit of 12% that was set beforehand, as do its trends."], "members": [{"member": "ZrCl2", "ωB97M-V": 1.56, "PBE0-D3(BJ)": 1.27, "r²SCAN-D4": 1.33, "B2GP-PLYP-D3(BJ)": 1.47, "CCSD(T)": 1.58}, {"member": "ZrCl2(NH2)", "ωB97M-V": 0.92, "PBE0-D3(BJ)": 0.75, "r²SCAN-D4": 0.8, "B2GP-PLYP-D3(BJ)": 0.91, "CCSD(T)": 1.02}, {"member": "ZrCl2(NH2)2", "ωB97M-V": 0.52, "PBE0-D3(BJ)": 0.46, "r²SCAN-D4": 0.44, "B2GP-PLYP-D3(BJ)": 0.41, "CCSD(T)": 0.48}], "agreement": {"margin": 0.05, "all methods": {"on_each_member's_sign": {"agree": 3, "disagree": 0}, "on_each_pair's_order": {"agree": 3, "disagree": 0}}, "PBE0-D3(BJ) against ωB97M-V": {"on_each_member's_sign": {"agree": 3, "disagree": 0}, "on_each_pair's_order": {"agree": 3, "disagree": 0}, "mean_difference": -0.173, "mean_absolute_difference_as_percent_of_the_mean_size": 17.3, "mean_absolute_difference_in_changes_between_members_as_percent_of_their_mean_size": 22.1}, "r²SCAN-D4 against ωB97M-V": {"on_each_member's_sign": {"agree": 3, "disagree": 0}, "on_each_pair's_order": {"agree": 3, "disagree": 0}, "mean_difference": -0.143, "mean_absolute_difference_as_percent_of_the_mean_size": 14.3, "mean_absolute_difference_in_changes_between_members_as_percent_of_their_mean_size": 14.4}, "B2GP-PLYP-D3(BJ) against ωB97M-V": {"on_each_member's_sign": {"agree": 3, "disagree": 0}, "on_each_pair's_order": {"agree": 3, "disagree": 0}, "mean_difference": -0.07, "mean_absolute_difference_as_percent_of_the_mean_size": 7.0, "mean_absolute_difference_in_changes_between_members_as_percent_of_their_mean_size": 9.6}, "CCSD(T) against ωB97M-V": {"on_each_member's_sign": {"agree": 3, "disagree": 0}, "on_each_pair's_order": {"agree": 3, "disagree": 0}, "mean_difference": 0.0267, "mean_absolute_difference_as_percent_of_the_mean_size": 5.3, "mean_absolute_difference_in_changes_between_members_as_percent_of_their_mean_size": 13.5}}}, {"quantity": "the peak of the total cross section for ionisation by electrons, in Å²", "methods_and_checks": ["The binary-encounter-Bethe (BEB) model, on PySCF's Hartree–Fock orbitals with its threshold moved to DFT's ionisation energy, or on G₀W₀'s levels from ωB97X-D3(BJ). Both have core potentials beyond Ne. On 1 measured peak cross section of a transition metal's compound, BEB on Hartree–Fock's levels is off by 0.30 Å² (2.0%), but that is too few to judge."], "members": [{"member": "ZrCl2", "BEB on Hartree–Fock's levels": 11.1, "BEB on G₀W₀'s levels": 12.5}, {"member": "ZrCl2(NH2)", "BEB on Hartree–Fock's levels": 13.0, "BEB on G₀W₀'s levels": 14.7}, {"member": "ZrCl2(NH2)2", "BEB on Hartree–Fock's levels": 15.0, "BEB on G₀W₀'s levels": 17.2}], "agreement": {"BEB on G₀W₀'s levels against BEB on Hartree–Fock's levels": {"on_each_member's_sign": {"agree": 3, "disagree": 0}, "on_each_pair's_order": {"agree": 3, "disagree": 0}, "mean_difference": 1.77, "mean_absolute_difference_as_percent_of_the_mean_size": 13.6, "mean_absolute_difference_in_changes_between_members_as_percent_of_their_mean_size": 20.5}}}, {"quantity": "the mean static electronic polarisability, in Å³", "methods_and_checks": ["ωB97M-V without its VV10 term, in PySCF, with all electrons in x2c-TZVPPall and diffuse functions. The polarisability is the electronic part alone, from the dipole in small static fields. The check that follows covers only the members that are marked as within it. On 16 measured polarisabilities (of hydrides, halides, three metallocenes and OsO4), ωB97M-V is off by a mean of 0.31 Å³ (3.6%), which passes the limit of 6% that was set beforehand, as do its trends."], "members": [{"member": "ZrCl2", "ωB97M-V": 13.9}, {"member": "ZrCl2(NH2)", "ωB97M-V": 12.5}, {"member": "ZrCl2(NH2)2", "ωB97M-V": 13.2}]}]}